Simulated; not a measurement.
{"formula": "Ag2HgSnTeSe3", "space_group": "Cm", "property": "point defect", "of": {"defect": "Te vacancy"}, "method": {"name": "r²SCAN+rVV10 supercell at one k-point, searched from several starting structures in PBEsol, corrected for its size, and set against HSE06's band edges", "program": "VASP 6.6.1, with our DFT code for the band edges and the permittivity, and pydefect 0.10.1 for the correction", "known_error": "Seven anion vacancies' levels were 0.6 eV from measured ones on average; formation energies were 0.5 eV off for Schottky and Frenkel pairs, nearly all in halides, and a like calculation of neutral oxygen vacancies was 0.8 eV off; those tests had no host whose gap r²SCAN closes."}, "notes": ["The remaining notes are on the crystal's structure and ground state.", "r²SCAN+rVV10 puts Cu's and Ag's filled d levels too high, so such a compound's gap is typically 0.6 to 1.1 eV too narrow, and can close."], "caution": "Some of these results are doubtful; see the notes after them.", "values": {"host_band_gap_eV": 0.28, "stable_charges": [0], "further_charges_may_be_stable": true, "transition_levels": [], "formation_energy_with_fermi_level_at_valence_band_top_eV": {"0": 1.31}, "formation_energy_with_fermi_level_in_mid_gap_eV": 1.31, "growth_for_these_energies": {"favours_the_defect": "most", "chemical_potentials_from_elements_at_0_K_eV": {"Te": -0.05}, "in_equilibrium_with": ["the phases into which the crystal would decompose, in its place", "solid Ag₂Te from the Materials Project", "solid SnSe₂ from the Materials Project", "solid AgSnSe₂ from the Materials Project"]}, "opposite_growth": {"chemical_potentials_from_elements_at_0_K_eV": {"Te": 0.0}, "in_equilibrium_with": ["the phases into which the crystal would decompose, in its place", "elemental Te"], "adds_to_formation_energy_eV": 0.05}}, "structure": {"cell": {"a": 8.707, "b": 8.533, "c": 7.527, "beta": 124.39}, "sites": [["Ag", "4b", 0, 0.227, 0], ["Hg", "2a", 0.4573, 0, 0.4825], ["Sn", "2a", 0.9608, 0, 0.482], ["Te", "2a", 0.3457, 0, 0.7621], ["Se", "2a", 0.8391, 0, 0.7203], ["Se", "4b", 0.3599, 0.2592, 0.2341]], "relaxed_in": "r²SCAN+rVV10", "starting_structure": "a calculated one from the Open Quantum Materials Database"}, "ground_state": {"method": "r²SCAN+rVV10", "program": "our DFT code", "energy_above_hull_meV_per_atom": 33, "magnetic_order": "none"}, "notes_on_the_results": {"notes": ["Charges from +2 to 0 were calculated, in a supercell of 48 atoms whose images lie 11.4 Å apart. There, at one mean-value k-point, away from Γ, VASP relaxed six defect structures with PBEsol, and then, with r²SCAN+rVV10, the best at each charge that the defect held. A relaxation stops, often at its first step in the second functional, once it is predicted to gain under 4 meV more in the first or 8 meV in the second, and that gain is counted. One that runs out of steps may have up to 50 meV left. The size correction (after Kumagai and Oba) uses a static permittivity taken as 12.6 to 17.0 by axis. In our DFT code's perturbation theory with r²SCAN a polar vibration is too near zero in frequency to fix the permittivity, and that vibration is taken as real and very soft. That functional gives this crystal next to no gap, so the permittivity is a rough one, from a coarse k-mesh that avoids the points of high symmetry.", "Aligned by the mean electrostatic potential, HSE06's valence-band top lies 0.28 eV below r²SCAN+rVV10's, and its conduction-band bottom 0.02 eV below r²SCAN+rVV10's, whose gap is 0.02 eV with the supercell's settings. Since its bands meet or nearly do, r²SCAN+rVV10's edges needn't be the same states as HSE06's, so whatever rests on them is rough. Spin–orbit coupling is left out, and may narrow that gap by up to a few tenths of an eV. Unless it is said below, a deep level stays put while those edges move, so its depth changes by that edge's shift.", "The defect is neutral at every Fermi level, with no level in the gap.", "At a charge of 0, its nearest Hg (at first 2.77 Å away) moves about 0.8 Å outwards, its nearest Sn (at first 2.77 Å away) moves about 0.55 Å inwards, and its 2 nearest Ag (at first 2.78 Å away) move about 0.5 Å outwards.", "These energies put the crystal 33 meV per atom above its competing phases of other formulas, so it is taken as level with them, which narrows the chemical potentials' range or fixes them.", "No run was made at a negative charge, since the search stops where PBEsol shows no level of the defect's own for more electrons, so such a state isn't ruled out."]}, "run_times": {"this_property": ["Our DFT code, r²SCAN single point, 2 runs (8 atoms): 8 s (45 k-points) and 22 s (180 k-points) on 4 vCPUs (AMD EPYC).", "Our DFT code, r²SCAN single point (8 atoms, 384 k-points): 22 s on 16 vCPUs (AMD EPYC).", "Our DFT code, r²SCAN single point with band energies (8 atoms, 200 k-points, bands at 304 k-points): 27 s on 16 vCPUs (AMD EPYC).", "Our DFT code, r²SCAN single point with band energies, 2 runs (8 atoms): 26 s (75 k-points, bands at 4 k-points) and 29 s (200 k-points, bands at 16 k-points) on 4 vCPUs (AMD EPYC).", "Our DFT code, HSE06 single point with band energies, 3 runs (8 atoms, 75 k-points): from 2.9 min (bands at 5 k-points) to 4.5 min (bands at 3 k-points) on 16 vCPUs (AMD EPYC), summing to 10 min.", "Our DFT code, HSE06 single point (8 atoms, 75 k-points): 1.7 min on 16 vCPUs (AMD EPYC).", "Our DFT code, r²SCAN DFPT permittivity and Born charges with their ground state (8 atoms, 32 k-points): 3.0 min on 16 vCPUs (AMD EPYC).", "Our DFT code, r²SCAN DFPT Γ-point phonons with their ground state (8 atoms, 32 k-points): 13 min on 16 vCPUs (AMD EPYC).", "pydefect, finite-size charge corrections, 3 runs: 2 s each on 4 vCPUs (Intel Xeon), summing to 6 s.", "Its runs, timed or not, include those on the perfect crystal, and any on an element, but not those behind its hull of competing phases."]}}